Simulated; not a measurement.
{"formula": "Ba3FeUS6", "space_group": "R-3c", "property": "lattice thermal conductivity", "of": {"temperature_K": 300}, "method": {"name": "the phonons' Boltzmann equation with three-phonon, four-phonon and isotope scattering but none by spins, and wave-like tunnelling between branches, on forces from r²SCAN+rVV10", "program": "The DFT code, phono3py 4.13 and FourPhonon 1.3, with our own scripts for the force constants", "known_error": "In our test of r²SCAN near 300 K on 44 crystals that are bonded in three dimensions, it lay typically 13% above single crystals' measured values and 50% above polycrystals', and one in ten was off by a factor of 2. None of those was a metal or a magnet, or held hydrogen."}, "notes": ["The crystal is taken as perfectly ordered, and any mixing of its elements on one kind of site, as in a solid solution, would usually lower the conductivity, and greatly if their masses differ widely.", "The conductivity is a mean over directions, for the perfect lattice as it is at 0 K, whether or not that survives to this temperature.", "The strongest bonds set the cubic forces' share, which says little of a loosely held atom.", "The carriers' medians are weighted by the heat that each mode carries, and that of the free path needn't be the product of the other two. These medians follow whichever modes still carry the heat, so more scattering can raise them.", "Branches are counted from the lowest at each wavevector.", "The phonons' mesh has 375 wavevectors, and a listed mode's share of the heat is that of all its equivalent wavevectors together. The modes nearest Γ also stand for the longer waves that the mesh misses, so their shares, and those of the lowest frequencies, depend on the mesh.", "Tunnelling between branches is in the conductivity, and is left out of the shares of the heat and of the medians.", "The heat capacity and the diffusivity too are the vibrations' alone.", "Wavevectors q are in the reciprocal axes of the conventional cell.", "The vibrations are calculated without spin–orbit coupling, which can shift them with such heavy atoms.", "The remaining notes are on the crystal's structure and ground state.", "A partly filled 5f shell has several states in r²SCAN, and a calculation can end in one that is up to 0.1 eV per atom above the lowest, with another gap and another ranking of the magnetic orders.", "The ground state's moments on uranium are the spins alone, without the orbital moments that spin–orbit coupling brings. The real moments on uranium, and their order, may be quite different, or they may vanish.", "r²SCAN puts the filled 5f levels of uranium too high and the empty ones too low, so the real gap may be much wider than r²SCAN's.", "r²SCAN+rVV10 can choose the wrong magnetic order, or give one to a crystal that really has none."], "caution": "Some of these results are doubtful; see the notes after them.", "values": {"conductivity_W_per_m_K": 1.6, "conductivity_by_axis_W_per_m_K": {"a": 1.4, "b": 1.4, "c": 1.9}, "isotopically_pure_conductivity_W_per_m_K": 1.6, "conductivity_in_100_nm_grains_W_per_m_K": 1.1, "conductivity_by_axis_within_one_100_nm_grain_W_per_m_K": {"a": 0.95, "b": 0.95, "c": 1.4}, "frequency_below_which_heat_is_carried_in_100_nm_grains_cm-1": {"50%": 43, "90%": 135}, "percent_of_heat_by_the_lowest_three_branches_in_100_nm_grains": 67, "lattice_thermal_diffusivity_mm2_per_s": 1.0, "isochoric_heat_capacity_MJ_per_m3_K": 1.53, "heat_carriers": {"median_free_path_nm": 33, "median_speed_km_per_s": 2.3, "median_lifetime_ps": 14, "percent_of_heat_capacity_that_carries_half_the_heat": 0.38}, "frequency_below_which_heat_is_carried_cm-1": {"50%": 34, "90%": 105}, "percent_of_heat_by_frequency_cm-1": {"0 to 20": 17, "20 to 40": 44, "40 to 60": 18, "60 to 80": 6, "80 to 100": 4, "100 to 120": 2, "120 to 140": 2, "140 to 160": 1, "160 to 180": 1, "180 to 200": 1, "over 200": 4}, "percent_of_heat_by_branch": {"1": 21, "2": 27, "3": 29, "4": 2, "5": 2, "6": 1, "7 to 66": 18}, "modes_that_carry_the_most_heat": [{"branch": 3, "at": "q = (1/5, 0, 0)", "equivalent_wavevectors": 6, "frequency_cm-1": 27, "speed_km_per_s": 4.1, "lifetime_ps": 32, "percent_of_heat": 9.1}, {"branch": 2, "at": "q = (1/5, 0, 0)", "equivalent_wavevectors": 6, "frequency_cm-1": 15, "speed_km_per_s": 2.4, "lifetime_ps": 55, "percent_of_heat": 5.2}, {"branch": 3, "at": "q = (0, 0, 1/5)", "equivalent_wavevectors": 2, "frequency_cm-1": 25, "speed_km_per_s": 4.8, "lifetime_ps": 45, "percent_of_heat": 4.8}, {"branch": 1, "at": "q = (1/5, 0, 0)", "equivalent_wavevectors": 6, "frequency_cm-1": 15, "speed_km_per_s": 2.4, "lifetime_ps": 42, "percent_of_heat": 4.0}, {"branch": 2, "at": "q = (0, 1/5, 1/5)", "equivalent_wavevectors": 6, "frequency_cm-1": 22, "speed_km_per_s": 2.6, "lifetime_ps": 40, "percent_of_heat": 3.6}, {"branch": 3, "at": "q = (1/5, 0, 1/5)", "equivalent_wavevectors": 6, "frequency_cm-1": 35, "speed_km_per_s": 4.1, "lifetime_ps": 15, "percent_of_heat": 3.4}, {"branch": 2, "at": "q = (1/5, 0, 1/5)", "equivalent_wavevectors": 6, "frequency_cm-1": 22, "speed_km_per_s": 2.6, "lifetime_ps": 35, "percent_of_heat": 3.2}, {"branch": 3, "at": "q = (0, 1/5, 1/5)", "equivalent_wavevectors": 6, "frequency_cm-1": 34, "speed_km_per_s": 4.0, "lifetime_ps": 14, "percent_of_heat": 3.0}], "heat_capacity_weighted_anharmonic_linewidth_percent_of_frequency": 3.4, "cubic_forces_at_classical_thermal_displacements_percent_of_harmonic": 19, "four_phonon_percent_of_heat_carrying_phonons_scattering": 4, "tunnelling_percent_of_conductivity": 14}, "structure": {"cell": {"a": 12.07, "c": 13.343}, "sites": [["Ba", "18e", 0.3788, 0, 0.25], ["Fe", "6b", 0, 0, 0], ["U", "6a", 0, 0, 0.25], ["S", "36f", 0.026, 0.1794, 0.3852]], "relaxed_in": "r²SCAN+rVV10", "starting_structure": "a calculated one from the Materials Project"}, "ground_state": {"method": "r²SCAN+rVV10", "program": "dft", "energy_above_hull_meV_per_atom": 0, "magnetic_order": "antiferromagnetic", "kind_of_order_is_decided_in_this_method": false}, "notes_on_the_results": {"notes": ["The force constants were fitted to the forces in 32 randomly displaced supercells, with Born charges found by perturbation theory with PBEsol+U, on the crystal as relaxed in that, with a U of 3.5 eV on Fe and 4 eV on uranium.", "The forces are those of the antiferromagnetic state that was calculated, at 0 K. Its spins then have less symmetry than the crystal, so the fit averages the force constants over their domains, and misses the harmonic forces by 1.3%. Heat that the spins carry is left out, and so is their scattering of phonons. That scattering would lower the lattice's part, above all where the spins are disordered. In our test at 300 K, MnF₂, MnO and MnTe, and NiO and Fe₂O₃ with a U, came out at 0.7 to 1.4 times their measured conductivities, but Cr₂O₃ at 3.4 times.", "The conductivity would be 4% higher without four-phonon scattering, and unchanged in the relaxation-time approximation.", "Our own correction for the longest sound waves, which phono3py's mesh samples poorly, gives 15% of the conductivity.", "The grains' walls are taken to scatter every phonon. The conductivity in grains includes 0.21 W/(m K) of tunnelling, which was calculated again with the walls' scattering added to the modes' widths. The values by axis within one grain include tunnelling.", "Tunnelling isn't calculated again for the mean values without four-phonon scattering and with one isotope of each element, but is held at 0.21 W/(m K).", "By the fitted force constants, the lowest optical mode at Γ is 59 cm⁻¹, moving the atoms mostly perpendicular to c, with 68% of its kinetic energy on U and 24% on Ba; and the lowest mode of the waves that double the cell, at q = (1/2, 0, 1/2), is 42 cm⁻¹, moving the atoms mostly perpendicular to c, with 44% of its kinetic energy on Ba, 38% on U and 15% on S. A mode can be low because its atoms are heavy, so these shares needn't show which atom is held most loosely.", "The fitted force constants give no imaginary phonon.", "Its stability wasn't tested further by a spectrum from frozen waves.", "The remaining notes are on the crystal's structure and ground state.", "The magnetic order is undecided, since the lowest states are too close to rank with confidence.", "The gap depends on the order: in r²SCAN+rVV10 and on the same k-points, another state, with a net moment of 2.0 μB per formula unit, has a gap that is 0.09 eV narrower.", "In its magnetic order, a distortion shifts atoms by up to 0.03 Å, which is averaged out in the structure that is given.", "The ground state's band edges weren't searched for again with spin–orbit coupling, so its gap with that may be too wide."]}, "run_times": {"this_property": ["Drawing of randomly displaced supercells: 3 s on 4 vCPUs (AMD EPYC).", "r²SCAN+rVV10 single point, 34 runs (spin-polarised): from 1.9 min (132 atoms, 2 k-points) to 19 min (220 atoms, 2 k-points) on 16 vCPUs (AMD EPYC), summing to 4.0 h.", "r²SCAN+rVV10 single point, 2 runs (220 atoms, 2×2×2 k-mesh, spin-polarised): 10 to 24 min each on 32 vCPUs.", "PBEsol+U single point, 2 runs (44 atoms, spin-polarised): 2.8 min (40 k-points) and 10 min (12 k-points) on 16 vCPUs.", "PBEsol+U search for the lowest filling of the orbitals, with its SCF unconverged (44 atoms, 4 k-points, spin-polarised, light settings): 6.5 min on 4 vCPUs (AMD EPYC).", "PBEsol+U relaxation (44 atoms, 12 k-points, spin-polarised, 7 steps): 4.5 min on 16 vCPUs (AMD EPYC).", "PBEsol+U single point with band energies, 2 runs (44 atoms, 40 k-points, spin-polarised): 88 s (bands at 10 k-points) and 3.3 min (bands at 57 k-points) on 16 vCPUs (AMD EPYC).", "PBEsol+U DFPT permittivity and Born charges with their ground state (44 atoms, 16 k-points, 128-point k-mesh for the field's response in a reduced basis, spin-polarised): 21 min on 32 vCPUs (Intel Xeon).", "phono3py and FourPhonon, phonon Boltzmann transport with three-phonon scattering and randomly sampled four-phonon processes, after a fit of force constants to given forces (22 atoms, 375 three-phonon q-points): 6.6 min on 16 vCPUs (AMD EPYC).", "Together these used 102 vCPU-hours."]}}